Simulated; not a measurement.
{"formula": "HgCd3Te4", "space_group": "P-4m2", "property": "spin–orbit splittings at the band edges", "method": {"name": "r²SCAN with spin–orbit coupling", "program": "dft", "known_error": "In our tests on 11 semiconductors with no atom heavier than tellurium, r²SCAN's split-off energies were typically 5% under the measured ones (in Carrier and Wei, arXiv:cond-mat/0403409), while its gaps are usually too narrow, and its spin splittings have had only one test against measurement (Sakano et al., arXiv:1205.3005)."}, "notes": ["The bands, and so the gap, were made self-consistent with spin–orbit coupling, with no atom moved.", "The remaining notes are on the crystal's structure and ground state.", "The ground state's two gaps alone don't show whether spin–orbit coupling has inverted the bands.", "Without spin–orbit coupling, a narrow gap in r²SCAN+rVV10 of a compound of Sb, Te, Hg or Tl can be too wide as well as too narrow.", "With spin–orbit coupling a gap in r²SCAN+rVV10 is usually too narrow, unless the bands are inverted, so it needn't be nearer the real one than the gap without."], "caution": "Some of these results are doubtful; see the notes after them.", "structure": {"cell": {"a": 4.612, "c": 13.029}, "sites": [["Hg", "1a", 0, 0, 0], ["Cd", "1d", 0, 0, 0.5], ["Cd", "2f", 0.5, 0.5, 0.2501], ["Te", "2g", 0, 0.5, 0.1256], ["Te", "2g", 0, 0.5, 0.625]], "relaxed_in": "r²SCAN+rVV10", "starting_structure": "a calculated one from the Alexandria database"}, "values": {"r²SCAN_gap_without_the_coupling_eV": 0.74, "r²SCAN_gap_with_the_coupling_eV": 0.49, "valence_top_at": "Γ", "conduction_bottom_at": "Γ", "valence_split_off_energy_eV": 0.8, "valence_spin_splitting_meV": 1, "valence_spin_splitting_coefficient_α_eV_Å": 0.14, "conduction_spin_splitting_meV": 0, "conduction_spin_splitting_coefficient_α_eV_Å": "under 0.05"}, "measured": ["Measured on Cd0.75Hg0.25Te (alloy, F-43m): optical gap 1.15 eV (film, electrodeposited as x = 0.72, annealed at 300 C with Hg loss, optical absorption).", "Measured on Cd0.75Hg0.25Te (alloy, F-43m): optical gap 1.03 eV (film, electrodeposited, annealed at 300 C, optical absorption)."], "ground_state": {"method": "r²SCAN+rVV10", "program": "dft", "energy_above_hull_meV_per_atom": 3, "magnetic_order": "none"}, "notes_on_the_results": {"notes": ["r²SCAN's gap with the coupling, 0.49 eV, is well under HSE06's with spin–orbit coupling, 0.82, which can make the spin splittings many times too large.", "Without the coupling, the valence edge at Γ has three levels within 11 meV. With it, the second pair of levels there lies 6.0 meV lower than the first, and the third 805 meV lower. That fits one threefold level which the crystal field has split, with a split-off energy of 802 meV, though the levels' orbitals weren't examined.", "Without the coupling, the conduction edge isn't a threefold level that lies clear of the other bands, so it gets no split-off energy.", "Spins at the valence edge: the band's two branches lie within 1 meV of each other. Near Γ they part by 2αk, with a linear coefficient α of 0.14 eV Å across [0 0 1] and next to nothing along it. The two branches carry next to no spin. What they have is about 7% of a full spin, and its share on one axis, 50%, doesn't count.", "Spins at the conduction edge: the band's two branches lie within 1 meV of each other. Near Γ they have no splitting that is linear in k, or one with a coefficient under 0.05 eV Å."]}, "run_times": {"this_property": ["r²SCAN single point, 2 runs (8 atoms): 9 s (32 k-points) and 18 s (128 k-points) on 4 vCPUs.", "r²SCAN single point with band energies, 2 runs (8 atoms, 100 k-points): 19 s (bands at 3 k-points) and 41 s (bands at 63 k-points) on 4 vCPUs (Intel Xeon).", "r²SCAN+SOC single point with band energies (8 atoms, 50 k-points, with a search for the band edges): 3.2 min on 16 vCPUs (Intel Xeon).", "Together these used 56 vCPU-minutes."]}}